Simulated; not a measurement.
{"formula": "YCuO2", "space_group": "P6_3/mmc", "property": "point defect", "of": {"defect": "Mg on Y's site"}, "method": {"name": "HSE06 supercell at one k-point, with the atoms held where r²SCAN left them after a search in PBEsol, and corrected for its size", "program": "VASP 6.6.1, with our DFT code for the band gap and the permittivities, and pydefect 0.10.1 for the correction", "known_error": "Only two deep acceptors' levels were checked, which were 0.06 and 0.13 eV deeper than measured; it binds localised holes less deeply than our study in r²SCAN, by up to 2 eV in the widest gaps."}, "notes": ["Charges from +1 to −1 were calculated, in a supercell of 72 atoms whose images lie 10.6 Å apart. There, at one mean-value k-point, away from Γ, VASP relaxed six defect structures with PBEsol, and then, with r²SCAN, the best at each charge that the defect held. A relaxation stops, often at its first step in the second functional, once it is predicted to gain under 4 meV more in the first or 8 meV in the second, and that gain is counted. One that runs out of steps may have up to 50 meV left. The size correction (after Kumagai and Oba) uses a static permittivity of 7.7 to 11.6 by axis.", "Only the nearest neighbours are listed, so longer bonds may be left out.", "The remaining notes are on the crystal's structure and ground state.", "r²SCAN binds monovalent Cu in oxides too weakly against divalent Cu and the metal, by about 0.1 eV for each Cu atom in our test against measurement. So it makes Cu₂O unstable against CuO and Cu, though the real one is stable.", "r²SCAN puts Cu's and Ag's filled d levels too high, so such a compound's gap is typically 0.8 to 1.5 eV too narrow, and can close."], "caution": "Some of these results are doubtful; see the notes after them.", "values": {"host_band_gap_eV": 3.95, "stable_charges": [0, -1], "further_charges_may_be_stable": true, "transition_levels": [{"charges": "0/-1", "above_valence_band_eV": null, "below_conduction_band_eV": null}]}, "structure": {"cell": {"a": 3.533, "c": 11.329}, "sites": [["Y", "2a", 0, 0, 0], ["Cu", "2c", "1/3", "2/3", 0.25], ["O", "4f", "1/3", "2/3", 0.0904]], "relaxed_in": "r²SCAN", "starting_structure": "a calculated one from the Materials Project"}, "ground_state": {"method": "r²SCAN", "program": "our DFT code", "energy_above_hull_meV_per_atom": 20, "magnetic_order": "none"}, "notes_on_the_results": {"notes": ["VASP then ran HSE06 on two of the defect's structures and on the perfect cell, with the atoms held. Those are the states that were stable in r²SCAN or might become so, and the hybrid hasn't tested any other charge. The valence-band top is the perfect cell's highest level, moved by r²SCAN's step from its k-point to the true top, and the gap of 3.9 eV is HSE06's by our DFT code.", "As the Fermi level rises through the gap, the defect's charge goes from 0 to −1. (0/−1) isn't settled: at a charge of 0, the study in r²SCAN, with self-interaction taken out, traps its hole, and the hybrid binds it less than that study does, and by under 0.6 eV if at all, on a structure from that study. It isn't known whether the defect can turn positive.", "Counting from the valence-band top, the study from r²SCAN's energies, in the same gap, has (0/−1) at 0.72 eV. That study's energy at a charge of 0 isn't plain r²SCAN's, whose self-interaction tends to spread a carrier. The trapped hole's energy is taken from its orbital, as calculated in the same structure without that carrier.", "At a charge of −1, it has 6 O at 2.21 to 2.24 Å, where Y had 6 O at 2.28 Å.", "With self-interaction taken out, the study in r²SCAN traps a hole 0.72 eV from the valence-band top, at a charge of 0. Methods can differ by half an eV or more on such a carrier, even on one structure.", "These further numbers aren't settled. A state at a charge of 0 isn't counted, since a carrier is bound less than in r²SCAN with its self-interaction taken out. If it is counted, then by HSE06's own states, at 0 and −1, (0/−1) lies 0.28 eV above the valence-band top.", "No starting structure put a second hole into the first one's distortion, so a state with two may lie lower than any here, which would deepen its level or add one.", "HSE06 often makes so wide a gap too narrow, by a few tenths of an eV or, in the widest, by over 2 eV, so levels may lie further from one edge or both than is given, and one just inside the true gap may be missed."]}, "run_times": {"this_property": ["Our DFT code, r²SCAN single point (8 atoms, 98 k-points): 5 s on 4 vCPUs (Intel Xeon 6975P-C).", "Our DFT code, HSE06 single point with band energies (8 atoms, 98 k-points, bands at 2 k-points): 18 s on 16 vCPUs (AMD EPYC).", "Our DFT code, r²SCAN single point with band energies (8 atoms, 192 k-points, bands at 4 k-points): 6 s on 4 vCPUs (AMD EPYC).", "Our DFT code, r²SCAN DFPT Γ-point phonons, permittivity and Born charges with their ground state (8 atoms, 98 k-points, further k-points of its own for the field's response): 65 s on 4 vCPUs (Intel Xeon Platinum 8259CL).", "pydefect, finite-size charge corrections, 10 runs: 2 to 3 s each on 4 vCPUs (AMD EPYC), summing to 24 s.", "Its runs, timed or not, include those on the perfect crystal, and the semilocal search for the defect's structures."]}}